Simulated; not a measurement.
{"material": "amorphous SiO₂/largely crystalline HfO₂ with an oxide layer of 50% Ce and 50% Ge", "family": "dipole layers between amorphous silica and largely crystalline hafnia", "design": {"dopant": "Ge", "codopant": "Ce", "share": 50}, "added_cations_1e14_per_cm2": {"Ce": 3.63, "Ge": 3.63}, "method": "Learned potentials made this structure. NEP89 quenched the two films, and PET-MAD relaxed them, and then, with every mass set to 25 u, melted the middle of the stack at 5000 K, held it at 3200 K for 4.5 ps, cooled it to 1400 K in 9 ps and then to 100 K, and relaxed it. r²SCAN at 500 eV (PAW, Γ point, dipole correction) then relaxed it for up to 12 steps, towards 0.12 eV/Å. Atoms tagged 0 stayed where the potentials put them, and those tagged 2 moved as one body. The undoped stacks' and crystalline oxides' values were calculated beforehand in the DFT code, with the same PAW files. A threshold shift is the vacuum step of a blank, which is the same stack with a layer of HfO₂, less this stack's.", "check_against_measurements": "This method missed its check: for six elements, differences between mean shifts were 0.32 V off, where 0.25 was allowed and predicting no change gives 0.44. That supports a large change's direction, and not its size. The other quantities are unchecked. No measured shift was compared for Ce. No measured shift was compared for Ge.", "limits": "There is no silicon channel, gate metal or fixed charge, and the layer was put at the interface by hand. The potentials have no explicit long-range electrostatics. PET-MAD's energies favour large dipoles more than r²SCAN's do, so it probably exaggerates differences between layers. The slab's free faces can set its gap. The melt's height is fixed by an assumed volume for each oxide, which the added thickness mostly repeats.", "note": "This is one small glass. Its step scatters from glass to glass by 0.6 to 1.2 V, depending on the layer, so only the mean of many is a prediction. A state's shares are as the DFT code divides it among the atoms, and another division would give other shares.", "zero_of_the_shifts": "The blank only adds HfO₂ to HfO₂, which should shift nothing, yet its vacuum step lies 0.26 ± 0.05 V from that of the stack with no layer, for an unknown cause. So the zero of these shifts is unsure by about that much, and those from the blank were mostly more negative than the measured ones.", "threshold_shift_of_all_cells_V": {"mean": -0.392, "standard_error": 0.061, "cells": 122, "mean_from_the_stack_with_no_layer": -0.126}, "r2SCAN": {"vacuum_step_hafnia_less_silica_eV": 0.071, "slab_gap_eV": 0.663, "highest_filled_state_shares": {"O": 0.96, "Si": 0.0, "Hf": 0.04, "Ce": 0.0, "Ge": 0.0}, "lowest_empty_state_shares": {"O": 0.04, "Si": 0.0, "Hf": 0.0, "Ce": 0.96, "Ge": 0.0}, "threshold_shift_V": -1.039, "largest_force_left_eV_per_angstrom": 0.068, "dopants": {"Ce": {"effective_coordination_number": 4.65, "oxygen_bond_angstrom": 2.21, "share_of_its_oxygens_on_Si": 0.61, "share_of_its_oxygens_on_Hf": 0.56}, "Ge": {"effective_coordination_number": 3.86, "oxygen_bond_angstrom": 1.756, "share_of_its_oxygens_on_Si": 0.29, "share_of_its_oxygens_on_Hf": 0.71}}, "Si_O_Si_bridges": 38, "oxygens_on_one_Si": 20, "O_O_bonds": 0}, "structure_from_the_learned_potentials": {"cell_angstrom": [10.5, 10.5, 30.0], "elements": "O O O Si O O Si O O Si Si Si O O Si Si O Si O Si O Si Si Si O O Si O Si O O O Si Si O O Si O O Si O O Si O O O O O O O O O O Si O Si Si O O Si O O O O O O O O Si O O O O Hf Hf O O O O O O O O Hf Hf O O Hf O O O Hf O O O O Hf Hf O O O O Hf O Hf O O O Hf O Hf Hf O O O O O Hf Hf Hf O O O Hf Hf O O Hf O Hf O O O Hf O Hf O O O O Hf O Hf O O O O Ce Ge Ge O O O O Ce Ce O O O O O Ge O Ce O O O Ge", "tags": "011011110011110001000010000011011101011110111101000011001110011110001010212112212221211212111111112222111222212212111221122122111222221121122211111111111111111111111111", "positions_angstrom": [[9.99, 1.163, 5.641], [6.852, 0.716, 11.384], [4.089, 7.091, 13.432], [6.334, 0.602, 7.431], [0.003, 8.464, 9.567], [1.397, 8.798, 17.725], [2.314, 2.141, 17.713], [0.754, 6.525, 13.091], [8.33, 4.993, 8.134], [7.31, 4.896, 9.398], [10.479, 1.483, 9.412], [3.676, 7.554, 9.559], [7.937, 8.97, 10.495], [0.392, 2.82, 10.292], [10.016, 8.405, 8.022], [2.273, 7.023, 7.251], [2.165, 5.665, 6.353], [6.349, 4.214, 13.605], [5.89, 4.426, 8.717], [10.462, 2.546, 6.43], [2.137, 4.033, 8.423], [7.879, 7.685, 6.208], [3.076, 1.737, 12.064], [8.198, 4.75, 6.517], [9.816, 9.944, 7.521], [5.176, 10.099, 6.879], [4.969, 8.501, 7.101], [7.59, 0.715, 6.413], [4.535, 8.143, 14.64], [7.553, 6.312, 10.301], [8.616, 7.689, 7.646], [0.907, 9.525, 11.756], [1.242, 5.135, 12.482], [7.614, 7.62, 11.313], [2.608, 6.528, 8.776], [7.757, 3.724, 10.402], [9.007, 10.452, 6.196], [10.413, 4.197, 12.76], [2.868, 2.787, 10.83], [7.7, 0.045, 10.21], [9.704, 1.083, 12.353], [3.49, 7.952, 6.657], [4.962, 6.541, 12.204], [5.464, 4.991, 12.449], [9.039, 0.962, 9.914], [10.392, 9.878, 14.049], [8.546, 9.016, 5.444], [5.551, 4.322, 14.992], [6.987, 0.029, 8.796], [0.841, 7.789, 7.3], [8.214, 6.169, 5.674], [1.482, 3.083, 6.07], [6.184, 7.609, 12.055], [0.482, 0.209, 12.767], [6.249, 7.796, 6.363], [5.566, 3.624, 7.318], [1.792, 3.713, 10.011], [7.858, 4.746, 13.444], [1.131, 0.361, 9.539], [2.477, 4.132, 6.838], [10.492, 2.224, 8.013], [8.66, 8.25, 15.352], [4.191, 6.653, 10.785], [2.7, 8.788, 9.961], [6.297, 1.505, 16.005], [5.664, 2.043, 7.631], [4.088, 3.887, 6.69], [4.992, 8.235, 8.69], [1.215, 9.364, 10.196], [6.736, 4.058, 6.27], [1.56, 5.063, 10.874], [9.41, 3.754, 6.087], [3.558, 0.41, 22.542], [7.898, 0.405, 20.285], [2.146, 5.667, 23.027], [4.925, 2.591, 19.682], [1.996, 9.446, 20.695], [8.767, 2.168, 24.506], [8.768, 9.164, 24.508], [9.759, 0.422, 19.786], [1.031, 0.418, 22.742], [6.282, 3.919, 22.742], [0.709, 9.168, 24.554], [9.982, 8.783, 16.957], [10.062, 0.417, 24.134], [4.111, 2.2, 13.278], [4.596, 8.828, 20.212], [2.147, 9.167, 23.027], [4.87, 5.104, 20.352], [8.768, 5.669, 24.509], [7.065, 0.663, 18.606], [6.711, 4.074, 19.964], [9.589, 0.207, 16.727], [6.12, 6.886, 18.732], [3.293, 8.248, 15.666], [2.954, 7.191, 18.836], [5.348, 7.099, 20.559], [5.504, 1.605, 17.896], [8.81, 7.412, 22.549], [3.517, 9.165, 24.5], [8.81, 0.413, 22.551], [0.708, 2.168, 24.555], [5.442, 0.602, 12.842], [7.55, 8.937, 20.84], [2.166, 7.06, 16.758], [6.283, 0.42, 22.741], [3.557, 3.914, 22.544], [1.029, 3.917, 22.739], [4.81, 7.417, 24.128], [7.139, 5.944, 20.988], [7.398, 9.168, 23.034], [2.145, 2.168, 23.026], [8.905, 8.024, 18.36], [5.956, 2.168, 24.555], [8.627, 5.227, 19.276], [3.396, 5.437, 16.347], [0.866, 5.816, 18.128], [4.81, 0.416, 24.127], [10.062, 3.917, 24.133], [9.639, 4.834, 17.578], [2.2, 5.419, 20.816], [1.032, 7.416, 22.741], [6.283, 7.419, 22.743], [3.374, 3.691, 20.33], [4.81, 3.917, 24.128], [5.957, 5.667, 24.556], [6.412, 3.882, 18.024], [3.166, 9.347, 18.951], [0.12, 7.235, 20.352], [7.397, 2.168, 23.033], [3.515, 2.165, 24.497], [3.517, 5.668, 24.498], [0.71, 5.666, 24.553], [10.062, 7.416, 24.133], [6.745, 2.499, 13.46], [8.676, 7.181, 20.136], [3.559, 7.413, 22.542], [4.424, 10.468, 17.978], [7.426, 2.322, 20.853], [8.807, 3.916, 22.551], [7.397, 5.668, 23.035], [5.957, 9.17, 24.555], [1.042, 0.616, 20.452], [8.228, 5.618, 16.385], [3.703, 2.297, 16.867], [2.06, 2.232, 20.988], [0.429, 7.31, 15.865], [6.09, 5.867, 16.87], [8.758, 9.171, 13.915], [1.49, 6.477, 19.645], [1.27, 2.125, 16.418], [0.096, 4.685, 15.705], [8.624, 7.859, 12.654], [7.541, 0.0, 13.941], [3.291, 3.773, 15.102], [9.621, 6.003, 14.482], [2.022, 0.816, 18.66], [4.911, 9.575, 13.951], [1.725, 1.254, 12.866], [2.471, 4.48, 13.318], [3.963, 0.484, 11.538], [7.541, 1.535, 14.884], [9.494, 2.882, 17.806], [8.868, 2.988, 12.024], [9.109, 2.273, 15.027], [2.263, 3.446, 18.655], [5.76, 7.417, 15.434], [10.023, 1.85, 16.533]]}, "structure_after_r2SCAN": {"cell_angstrom": [10.5, 10.5, 30.0], "elements": "O O O Si O O Si O O Si Si Si O O Si Si O Si O Si O Si Si Si O O Si O Si O O O Si Si O O Si O O Si O O Si O O O O O O O O O O Si O Si Si O O Si O O O O O O O O Si O O O O Hf Hf O O O O O O O O Hf Hf O O Hf O O O Hf O O O O Hf Hf O O O O Hf O Hf O O O Hf O Hf Hf O O O O O Hf Hf Hf O O O Hf Hf O O Hf O Hf O O O Hf O Hf O O O O Hf O Hf O O O O Ce Ge Ge O O O O Ce Ce O O O O O Ge O Ce O O O Ge", "tags": "011011110011110001000010000011011101011110111101000011001110011110001010212112212221211212111111112222111222212212111221122122111222221121122211111111111111111111111111", "positions_angstrom": [[9.99, 1.163, 5.641], [6.908, 0.7, 11.388], [4.156, 7.112, 13.439], [6.334, 0.602, 7.431], [0.014, 8.463, 9.563], [1.444, 8.811, 17.661], [2.366, 2.138, 17.648], [0.815, 6.534, 13.016], [8.33, 4.993, 8.134], [7.31, 4.896, 9.398], [10.502, 1.482, 9.411], [3.685, 7.551, 9.557], [7.978, 8.965, 10.443], [0.431, 2.81, 10.291], [10.016, 8.405, 8.022], [2.273, 7.023, 7.251], [2.165, 5.665, 6.353], [6.425, 4.236, 13.566], [5.89, 4.426, 8.717], [10.462, 2.546, 6.43], [2.137, 4.033, 8.423], [7.879, 7.685, 6.208], [3.16, 1.724, 12.046], [8.198, 4.75, 6.517], [9.816, 9.944, 7.521], [5.176, 10.099, 6.879], [4.969, 8.501, 7.101], [7.59, 0.715, 6.413], [4.647, 8.147, 14.648], [7.571, 6.312, 10.282], [8.616, 7.689, 7.646], [0.97, 9.514, 11.74], [1.312, 5.132, 12.456], [7.656, 7.629, 11.285], [2.608, 6.528, 8.776], [7.782, 3.725, 10.397], [9.007, 10.452, 6.196], [10.495, 4.176, 12.734], [2.924, 2.75, 10.794], [7.729, 0.042, 10.194], [9.803, 1.093, 12.306], [3.49, 7.952, 6.657], [5.009, 6.565, 12.196], [5.53, 5.017, 12.418], [9.059, 0.965, 9.898], [10.454, 9.881, 14.021], [8.546, 9.016, 5.444], [5.645, 4.353, 14.958], [6.987, 0.029, 8.796], [0.841, 7.789, 7.3], [8.214, 6.169, 5.674], [1.482, 3.083, 6.07], [6.226, 7.634, 12.023], [0.564, 0.203, 12.749], [6.249, 7.796, 6.363], [5.566, 3.624, 7.318], [1.837, 3.689, 10.007], [7.938, 4.753, 13.377], [1.148, 0.356, 9.52], [2.477, 4.132, 6.838], [10.492, 2.224, 8.013], [8.727, 8.231, 15.291], [4.203, 6.668, 10.792], [2.72, 8.799, 9.923], [6.31, 1.525, 15.909], [5.664, 2.043, 7.631], [4.088, 3.887, 6.69], [4.992, 8.235, 8.69], [1.236, 9.36, 10.178], [6.736, 4.058, 6.27], [1.622, 5.045, 10.849], [9.41, 3.754, 6.087], [3.575, 0.414, 22.466], [7.931, 0.409, 20.225], [2.162, 5.671, 22.951], [4.966, 2.615, 19.615], [2.022, 9.453, 20.617], [8.783, 2.172, 24.43], [8.785, 9.168, 24.432], [9.788, 0.4, 19.719], [1.047, 0.421, 22.665], [6.298, 3.922, 22.666], [0.725, 9.172, 24.477], [10.048, 8.787, 16.893], [10.079, 0.42, 24.058], [4.176, 2.222, 13.258], [4.629, 8.843, 20.152], [2.163, 9.171, 22.951], [4.898, 5.135, 20.254], [8.784, 5.672, 24.433], [7.138, 0.684, 18.523], [6.744, 4.084, 19.923], [9.636, 0.212, 16.621], [6.22, 6.942, 18.718], [3.445, 8.254, 15.721], [2.994, 7.209, 18.788], [5.378, 7.124, 20.541], [5.567, 1.617, 17.855], [8.826, 7.415, 22.473], [3.533, 9.169, 24.424], [8.827, 0.416, 22.474], [0.725, 2.172, 24.478], [5.523, 0.616, 12.867], [7.559, 8.931, 20.751], [2.229, 7.064, 16.726], [6.299, 0.423, 22.665], [3.574, 3.918, 22.468], [1.046, 3.921, 22.663], [4.827, 7.421, 24.052], [7.174, 5.942, 20.921], [7.415, 9.172, 22.958], [2.161, 2.172, 22.95], [8.962, 7.997, 18.261], [5.973, 2.171, 24.479], [8.643, 5.221, 19.183], [3.472, 5.45, 16.285], [0.925, 5.832, 18.078], [4.826, 0.42, 24.051], [10.079, 3.92, 24.057], [9.723, 4.822, 17.541], [2.215, 5.428, 20.742], [1.048, 7.42, 22.664], [6.3, 7.422, 22.667], [3.4, 3.71, 20.268], [4.827, 3.921, 24.052], [5.973, 5.671, 24.48], [6.454, 3.903, 17.964], [3.21, 9.369, 18.897], [0.124, 7.248, 20.273], [7.413, 2.172, 22.957], [3.532, 2.169, 24.421], [3.534, 5.672, 24.422], [0.726, 5.67, 24.477], [10.079, 7.42, 24.057], [6.815, 2.523, 13.413], [8.674, 7.193, 20.054], [3.576, 7.417, 22.466], [4.477, 10.506, 17.943], [7.446, 2.325, 20.778], [8.824, 3.919, 22.474], [7.414, 5.672, 22.959], [5.973, 9.173, 24.479], [1.07, 0.622, 20.395], [8.336, 5.597, 16.311], [3.764, 2.302, 16.806], [2.088, 2.244, 20.902], [0.518, 7.325, 15.798], [6.213, 5.901, 16.872], [8.821, 9.173, 13.873], [1.517, 6.518, 19.597], [1.345, 2.099, 16.332], [0.212, 4.687, 15.679], [8.68, 7.875, 12.603], [7.624, 0.019, 13.904], [3.389, 3.776, 15.079], [9.695, 6.007, 14.46], [2.053, 0.828, 18.593], [4.993, 9.585, 13.959], [1.816, 1.235, 12.849], [2.543, 4.488, 13.288], [4.061, 0.473, 11.544], [7.612, 1.551, 14.856], [9.586, 2.869, 17.749], [8.933, 2.99, 12.01], [9.167, 2.311, 14.975], [2.312, 3.457, 18.564], [5.902, 7.414, 15.372], [10.101, 1.848, 16.466]]}, "run_times": ["melt and quench of 2 cells with the learned potential PET-MAD, 64 runs (168 atoms): 2,917 to 5,629 s each on 4 vCPUs (AMD EPYC, Intel Xeon).", "r²SCAN relaxation, 128 runs (168 atoms): 474 to 12,619 s each on 16 vCPUs (AMD EPYC, Intel Xeon).", "HSE06 single point, 4 runs (168 atoms): 518 to 1,249 s each on 16 vCPUs (AMD EPYC, Intel Xeon)."]}